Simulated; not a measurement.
{"formula": "Y2CrB6", "space_group": "Pbam", "property": "magnetic ground state among collinear orders", "method": {"name": "r²SCAN", "program": "dft", "known_error": "On metals of V to Ni other than oxides and halides in our tests, it told rightly whether a magnet has a net moment or is an antiferromagnet in 82 of 96, made strong magnets' net moments 14% too large on average, and gave moments to 13 of 22 that have no magnetic order. Its competing phases and elements may have used any of our builds. Put on one zero, their energies agreed within 0.13 meV per atom in nine of ten, but about one magnetic run in fifty ended in another state."}, "notes": ["The moments are spins alone, and a site's is that within a sphere whose radius is about 0.4 of its atom's shortest bond.", "A label such as Y1 counts that element's sites, in the structure's order.", "r²SCAN puts the magnetic metals Cr, Fe and Co too low in energy beside many of their compounds, so one that has been made can seem unstable, most of all where that element is among its competing phases.", "Plain r²SCAN's moments in the antiferromagnetic metals that we tested were about right where the measured ones are large, but 1 to 2 μB too high where those are about 2 μB or less. Plain r²SCAN also gives moments, small or large, to many metals that have no magnetic order."], "caution": "Some of these results are doubtful; see the notes after them.", "values": {"magnetic_order": "antiferromagnetic", "kind_of_order_is_decided_in_this_method": false, "net_moment_μB_per_formula_unit": 0.0, "site_moments_μB": {"Y1": [0.03, -0.03, 0.0], "Cr": [1.95, -1.95, 1.92, -1.92], "B2": [0.04, -0.04]}, "list_of_orders": [{"order": "the ground state's order (spins opposed in none of the Cr–Cr pairs at 3.60 Å, 2/3 at 4.88 Å and half at 6.13 Å)", "energy_meV_per_magnetic_atom": -1.5}, {"order": "parallel spins", "energy_meV_per_magnetic_atom": 0}, {"order": "spins opposed in none of the Cr–Cr pairs at 3.60 Å, 1/3 at 4.88 Å and all at 6.13 Å", "energy_meV_per_magnetic_atom": 8.9}, {"order": "spins opposed in none of the Cr–Cr pairs at 3.60 Å, all at 4.88 Å and none at 6.13 Å", "energy_meV_per_magnetic_atom": 9.0}, {"order": "spins opposed in all of the Cr–Cr pairs at 3.60 Å, none at 4.88 Å and none at 6.13 Å", "energy_meV_per_magnetic_atom": 31}]}, "structure": {"cell": {"a": 9.196, "b": 11.564, "c": 3.603}, "sites": [["Y", "4g", 0.0579, 0.1296, 0], ["Y", "4g", 0.1763, 0.4146, 0], ["Cr", "4g", 0.1391, 0.6795, 0], ["B", "4h", 0.0166, 0.2886, 0.5], ["B", "4h", 0.053, 0.5672, 0.5], ["B", "4h", 0.1048, 0.9705, 0.5], ["B", "4h", 0.1317, 0.8139, 0.5], ["B", "4h", 0.2092, 0.2352, 0.5], ["B", "4h", 0.2531, 0.0817, 0.5]], "relaxed_in": "r²SCAN", "starting_structure": "a guess, made by putting other elements into a known structure and scaling its cell"}, "ground_state": {"method": "r²SCAN", "program": "dft", "energy_above_hull_meV_per_atom": 35}, "notes_on_the_results": {"notes": ["By their coarse meshes of k-points, the list's energies can be several meV off.", "The magnetic order is undecided, since the lowest states are too close to rank with confidence. One of them has a net moment of 1.7 μB per formula unit, and the values are for another. Spins are parallel out to 3.60 Å, and opposed in 2/3 of the Cr–Cr pairs at 4.88 Å and in 2/3 at 6.06 Å.", "This is the lowest state found from 19 collinear starts. The list's distances and energies, per Cr, are from rougher runs with fewer k-points, on the structure relaxed from parallel spins. With the two compared states relaxed and with the full k-points, this state lies 3.2 meV per Cr below parallel spins. The list leaves out further states, from +18.9 up."]}}